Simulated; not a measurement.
{"formula": "Ni4GaGe", "space_group": "Pmc2_1", "property": "optical response and colour of a metal", "method": {"name": "r²SCAN", "program": "dft", "known_error": "In our tests on 21 metals, its reflectance near 633 nm missed the measured one by 4 percentage points in the median, but by 19 to 28 in copper, TiN and AuAl₂, and in an earlier test by 38 in VN."}, "notes": ["The spectrum is that of independent particles, without local fields or spin–orbit coupling. The free electrons' damping isn't calculated, but taken as 0.1 eV. The transitions between bands are smeared by 0.1 eV, and their lifetimes, which would smooth peaks and dips, are left out.", "A reflectance is a flat surface's at normal incidence, and the colour is that of its mirror reflection in daylight. They and ε are means over polarisations. The film is free-standing and has that mean ε, and the sunlight is AM1.5G. The sphere is far smaller than the wavelength, and a value for a range is a mean over photon energy.", "The lowest plasmon is taken as the first energy at which ε₁ rises through zero with an ε₂ under 2, or under 5 if that zero is sharp. The strongest peak of energy loss can lie far higher. Over 8 eV ε₁ often grazes zero, so the plasmon can be many eV wide, and another zero could have counted. Its energy hasn't been tested against measurement."], "values": {"unscreened_plasma_energy_of_free_electrons_eV": 2.99, "least_unscreened_plasma_energy_over_polarisations_eV": 2.43, "polarisation_of_plasmon_and_onset": "along a", "lowest_plasmon_eV": 18.5, "interband_onset_eV": null, "reflectance_percent": {"450 nm": 45, "550 nm": 54, "633 nm": 59, "650 nm": 60}, "permittivity_at_633_nm": {"ε1": -5.7, "ε2": 17}, "interband_ε2": {"0.5 eV": 75, "0.75 eV": 77, "1 eV": 48, "1.25 eV": 31, "1.5 eV": 26, "2 eV": 16, "3 eV": 9.2, "5 eV": 10}, "plasmonic_quality_−ε1/ε2_at_633_nm": 0.34, "colour_CIELAB": {"L*": 79, "a*": 1, "b*": 9, "C*": 9}, "sunlight_absorbed_by_an_opaque_piece_percent": 39, "daylight_through_a_10_nm_film_percent": 31, "width_of_hyperbolic_range_eV": 0.0, "absorption_of_a_small_sphere_in_water_um2_per_um3": {"400 to 700 nm": 21, "700 to 1350 nm": 4.6}, "mean_interband_ε2_from_800_to_2500_nm": 54}, "structure": {"cell": {"a": 3.773, "b": 7.267, "c": 5.007}, "sites": [["Ni", "2a", 0, 0.0342, 0], ["Ni", "2a", 0, 0.3108, 0.3845], ["Ni", "2b", 0.5, 0.1814, 0.7155], ["Ni", "2b", 0.5, 0.4713, 0.1135], ["Ga", "2a", 0, 0.3609, 0.8559], ["Ge", "2b", 0.5, 0.1454, 0.245]], "relaxed_in": "r²SCAN", "starting_structure": "a calculated one, made by putting other elements into a structure from the Materials Project or the Crystallography Open Database and relaxing it with the learned potential PET-OMat"}, "ground_state": {"method": "r²SCAN", "program": "dft", "energy_above_hull_meV_per_atom": 0, "magnetic_order": "none"}, "notes_on_the_results": {"notes": ["The free electrons' plasma energy is 2.99 eV (3.7 along a, 2.7 along b and 2.4 along c). The plasmon is given for light polarised along a, where the crystal conducts best. That polarisation's ε₁ first rises through zero at 0.48 eV, but with an ε₂ of 74 that is too damped to count as a plasmon. The lowest zero that is sharp, or has little loss, is the plasmon at 18.50 eV.", "Up to 8 eV, the mean ε₂ of the transitions between bands has local peaks of 101 at 0.6 eV and 10 at 5.0 eV. For light polarised along a, the ε₂ of the transitions between bands is already over 1 at 0.3 eV, the lowest energy that is looked at, so no onset is given. A clear window, in which it stays under 1 just above the plasmon, is looked for only where the plasmon lies under 5 eV.", "At 633 nm, depending on the polarisation, it reflects 58% along a, 63% along b and 56% along c, a contrast of 7 points.", "The absorption of a small sphere of it in water has no strong, clear peak between 0.5 and 5 eV. The sphere's plasmon needs ε₁ near −3.5 and a small ε₂.", "From 0.61 eV to 0.90 eV, ε₁ is negative for one polarisation and positive for another, and that is the widest of several such stretches. But to count as hyperbolic it has to be larger in size than ε₂ in both, and no such range is 0.05 eV wide. Within that stretch it comes nearest at 0.68 eV, where ε is −22 + 85i along a, −19 + 134i along b and 17 + 73i along c."]}, "run_times": {"this_property": ["r²SCAN single point with independent-particle optics (12 atoms, 450 k-points, 225-point k-mesh for the optics, 186 bands, k·p interpolation between the k-points): 3.0 min on 4 vCPUs (AMD EPYC)."]}}